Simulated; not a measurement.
{"formula": "LaCuFeO4(O2)", "space_group": "P1", "property": "magnetic ground state among collinear orders", "method": {"name": "r²SCAN+U (U = 2.5 eV on Fe)", "program": "dft", "known_error": "On oxides and halides with a U in our tests, it told rightly whether a magnet has a net moment or is an antiferromagnet in 158 of 184, missed measured ordered moments by 0.3 μB on average, and gave an order to 10 of 11 that really have none. Its competing phases and elements may have used one too. Put on one zero, their energies agreed within 0.13 meV per atom in nine of ten, but about one magnetic run in fifty ended in another state."}, "notes": ["The moments are spins alone, and a site's is that within a sphere whose radius is about 0.4 of its atom's shortest bond.", "A label such as O1 counts that element's sites, in the structure's order.", "r²SCAN binds monovalent Cu in oxides too weakly against divalent Cu and the metal, by about 0.1 eV for each Cu atom in our test against measurement. So it makes Cu₂O unstable against CuO and Cu, though the real one is stable.", "In our tests on oxides, the gap in r²SCAN with a U missed measured ones by 0.5 eV on average, and was about as often too wide as too narrow."], "caution": "Some of these results are doubtful; see the notes after them.", "structure": {"cell": {"a": 4.101, "b": 5.106, "c": 6.505, "alpha": 77.55, "beta": 76.06, "gamma": 72.42}, "sites": [["La", "1a", 0, 0, 0], ["Cu", "1a", 0.253, 0.1519, 0.4839], ["Fe", "1a", 0.7634, 0.7306, 0.6416], ["O", "1a", 0.2009, 0.428, 0.1009], ["O", "1a", 0.2183, 0.817, 0.6407], ["O", "1a", 0.2542, 0.4716, 0.2793], ["O", "1a", 0.5972, 0.8385, 0.9168], ["O", "1a", 0.6989, 0.9769, 0.3704], ["O", "1a", 0.9053, 0.3426, 0.6747]], "relaxed_in": "r²SCAN+U (U = 2.5 eV on Fe)", "starting_structure": "a calculated one from the Alexandria database"}, "values": {"magnetic_order": "antiferromagnetic", "kind_of_order_is_decided_in_this_method": true, "net_moment_μB_per_formula_unit": 0.0, "site_moments_μB": {"Fe": [3.76, -3.76], "O1": [0.32, -0.32], "O3": [0.34, -0.34], "O4": [0.15, -0.15], "O5": [0.11, -0.11], "O6": [0.13, -0.13]}, "list_of_orders": [{"order": "the ground state's order (spins opposed in all of the Fe–Fe pairs at 4.11 Å, none at 5.11 Å and none at 6.50 Å)", "energy_meV_per_magnetic_atom": -90}, {"order": "spins opposed in all of the Fe–Fe pairs at 4.11 Å, none at 5.11 Å and all at 6.50 Å", "energy_meV_per_magnetic_atom": -88}, {"order": "spins opposed in all of the Fe–Fe pairs at 4.11 Å, all at 5.11 Å and all at 6.50 Å", "energy_meV_per_magnetic_atom": -82}, {"order": "spins opposed in all of the Fe–Fe pairs at 4.11 Å, all at 5.11 Å and none at 6.50 Å", "energy_meV_per_magnetic_atom": -80}, {"order": "parallel spins", "energy_meV_per_magnetic_atom": 0}]}, "ground_state": {"method": "r²SCAN+U", "program": "dft", "energy_above_hull_meV_per_atom": 159}, "notes_on_the_results": {"notes": ["By their coarse meshes of k-points, the list's energies can be several meV off.", "Spins are opposed in all of the Fe–Fe pairs at 4.10 Å and in none at 5.11 Å. The spins form alternating (100) layers, 3.8 Å apart. The pairs that O bridges at over 140° are Fe–O–Fe at 4.10 Å (157°), all opposed.", "This is the lowest state found from nine collinear starts. The list's distances and energies, per Fe, are from rougher runs with fewer k-points, on the structure relaxed from parallel spins. With the two compared states relaxed and with the full k-points, this state lies 93 meV per Fe below parallel spins. The list leaves out further states, from −6.2 up."]}}